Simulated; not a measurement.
{"material": "amorphous Si₅₆Ba₃₄B₁₀ oxynitride with 25% N", "nominal_atomic_percent": {"B": 4.11, "Ba": 13.99, "N": 14.72, "O": 44.15, "Si": 23.03}, "how_its_cells_were_made": "The learned potential PET-MAD-S 1.6 cooled 6 melts of about 98 atoms (starting temperature 3800 to 4500 K) at 110 to 120 K/ps, with its pressure corrected to DFT's, to 45% of their starting temperature, and then to 300 K in a few ps. VASP, in r²SCAN+rVV10 without spin, then relaxed each glass's atoms and volume at 0 K. Springs kept the hot anions from pairing. So fast a quench leaves more disorder than a real glass has, and the composition may really crystallise or unmix.", "caution": "Some of these results are doubtful; see the notes after them.", "cell": "Number 1 of 6. One cell's values scatter about the glass's.", "atoms_in_the_cell": {"B": 4, "Ba": 14, "N": 14, "O": 43, "Si": 22}, "structure": {"method": "A learned potential's quench, last relaxed in r²SCAN+rVV10 by our DFT code.", "cubic_cell_side_angstrom": 11.514, "positions_angstrom": {"B": [[0.39, 7.57, 7.27], [4.03, 2.91, 5.65], [11.45, 2.73, 5.55], [6.97, 7.67, 6.14]], "Ba": [[0.61, 11.11, 6.88], [2.27, 2.02, 2.84], [10.41, 5.18, 8.58], [2.09, 5.62, 10.0], [8.03, 0.46, 7.8], [10.03, 4.75, 3.57], [9.13, 2.47, 10.99], [5.9, 5.32, 3.84], [6.72, 9.17, 2.72], [3.17, 7.16, 5.85], [1.61, 9.5, 11.12], [10.02, 0.33, 3.17], [6.47, 4.59, 7.75], [4.82, 9.96, 9.23]], "N": [[0.86, 8.51, 6.31], [10.74, 3.67, 6.15], [7.87, 3.99, 5.44], [3.81, 1.69, 5.17], [2.87, 0.28, 0.69], [6.23, 1.92, 3.83], [2.42, 6.89, 1.56], [8.87, 1.62, 5.38], [8.63, 8.81, 9.28], [6.47, 0.58, 10.19], [7.45, 0.95, 1.34], [8.93, 7.14, 11.44], [11.01, 7.67, 1.76], [8.45, 6.81, 2.66]], "O": [[2.51, 11.4, 9.56], [1.61, 2.13, 10.75], [10.47, 7.79, 4.36], [1.39, 8.11, 3.72], [5.06, 7.52, 1.09], [3.75, 7.64, 10.28], [8.1, 6.03, 9.12], [6.36, 7.55, 10.33], [6.13, 6.63, 6.18], [0.21, 7.19, 10.69], [4.13, 9.38, 6.52], [5.67, 11.07, 5.02], [8.83, 3.08, 7.93], [10.42, 9.38, 11.27], [6.4, 10.21, 7.44], [3.43, 9.43, 1.83], [1.17, 6.57, 7.78], [6.39, 3.36, 10.46], [0.57, 1.84, 4.91], [0.12, 10.33, 4.44], [5.82, 3.31, 1.48], [4.39, 7.54, 3.53], [10.56, 7.62, 7.74], [6.98, 5.46, 0.73], [4.21, 4.12, 5.99], [5.45, 10.65, 0.78], [11.47, 2.32, 1.35], [1.83, 4.18, 0.86], [0.94, 5.56, 2.96], [4.79, 5.34, 11.12], [8.18, 7.78, 6.78], [9.57, 11.48, 9.94], [7.84, 10.15, 11.5], [9.77, 10.08, 7.11], [11.37, 3.93, 10.59], [4.32, 0.21, 2.95], [9.42, 4.69, 1.11], [5.7, 2.19, 8.18], [8.16, 2.96, 2.92], [3.46, 4.52, 2.9], [6.56, 8.76, 5.32], [4.11, 1.98, 10.36], [9.14, 9.5, 2.81]], "Si": [[6.84, 2.19, 2.22], [5.6, 9.85, 6.12], [5.98, 4.32, 0.19], [5.01, 7.02, 11.05], [9.09, 3.09, 6.33], [9.27, 8.67, 7.65], [4.02, 10.96, 1.52], [9.13, 10.04, 10.45], [0.69, 3.11, 0.16], [2.32, 5.19, 2.06], [3.78, 7.83, 2.1], [6.82, 11.45, 0.16], [5.63, 1.95, 9.74], [5.0, 0.85, 4.33], [2.8, 1.03, 10.68], [0.25, 8.77, 4.78], [0.95, 7.18, 2.48], [8.0, 7.35, 10.0], [9.67, 7.99, 2.91], [8.5, 5.99, 1.14], [10.53, 7.74, 0.08], [7.71, 2.55, 4.54]]}}, "density": {"method": "The volume that VASP's r²SCAN+rVV10 gave after the learned potential's quench.", "known_error": "It was 4% from the measured density (root mean square) in 45 oxide glasses and dense films.", "g_per_cm3": 3.77}, "thermal_conductivity": {"method": "Calculated by the harmonic theory of Allen and Feldman, in r²SCAN+rVV10 without spin, by our plane-wave PAW DFT code. That relaxed the cell's atoms again at its volume, to 0.003 eV/Å, and found its force constants by perturbation theory, at 500 eV and Γ. They were interpolated to 4×4×4 wavevectors, with the long-ranged forces of the Born charges. A mode's diffusivity sums its couplings to the others by the heat flux, and we gave that sum's delta function a Gaussian's standard deviation of 1.3 meV, which is four spacings of the lower half of the modes. The modes have Bose–Einstein statistics, and the structure is frozen at every temperature. Anharmonicity, the long free paths of sound waves, any electrons' heat and a film's interfaces are left out.", "known_error": "It usually reads low, and it failed its check on films. For about 55 bulk oxide glasses at room temperature, it gave a median 0.8 of the measured value, and 0.65 to 1.1 for eight in ten. About a quarter of those were measured as diffusivities, which we multiplied by our own heat capacities. For 19 oxide and nitride films the median was 0.8 too, but that range was 0.5 to 1.6, and it predicted the changes between one laboratory's films no better than assuming none. In–Zn and In–Ga–Zn oxides read 0.45 to 0.75, and no oxide of Hf or Zr could be checked. Other temperatures are nearly unchecked, and the cold values can be much lower still, as Si₃N₄'s was at 100 K.", "cautions": ["Some of these results are doubtful; see the notes after them."], "at_300_k_w_per_m_k": 0.478, "along_x_y_and_z_at_300_k_w_per_m_k": [0.456, 0.536, 0.442], "by_temperature_w_per_m_k": {"100 K": 0.271, "150 K": 0.349, "200 K": 0.405, "250 K": 0.446, "300 K": 0.478, "400 K": 0.522, "500 K": 0.549, "600 K": 0.567}, "notes_on_the_results": {"cautions": ["In this cell, some interpolated modes away from Γ are imaginary, and are left out."]}}, "dielectric_response": {"method": "Perturbation theory in r²SCAN+rVV10 by our DFT code, on a shifted 2×2×2 mesh, with the ions' part from the harmonic modes at Γ. One soft mode can dominate that part in a cell.", "known_error": "These weren't themselves checked against measurements. In 356 oxide cells both constants were a median 2% above those of a method in VASP, whose static constant erred by about 25% against measured oxides. That one was 1.6 to 1.8 times too high for five of nine films with much La or Zr, and only 0.4 to 0.6 of the four highest measured constants, those of Nb₂O₅, SrTa₂O₆, LaLuO₃ and a bismuth borate.", "electronic_dielectric_constant": 2.92, "static_dielectric_constant": 8.95, "mean_born_charges_e": {"B": 1.79, "Ba": 2.63, "N": -2.13, "O": -1.88, "Si": 3.03}}, "notes_on_the_results": {"caution": ["In this cell, as last relaxed in r²SCAN+rVV10 by our DFT code, boron has only two neighbours within 2 Å at 2 of 4 sites. The learned potential's fast quench often leaves such atoms, which a real glass needn't have. In r²SCAN+rVV10, cells with them typically have a harmonic mode at 1,800 to 2,100 cm⁻¹, which cells without them lack."]}, "run_times": ["r²SCAN+rVV10 relaxation, perturbation theory with a field and Allen–Feldman sums in our DFT code (97 atoms): 551 s on 16 vCPUs (AMD EPYC)."]}